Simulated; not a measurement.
{"formula": "Na2Sr3NpO6", "space_group": "C2/m", "property": "Bader charges", "method": {"name": "r²SCAN+U (U = 1 eV on Np), with Bader's analysis of the density", "program": "our DFT code", "known_error": "In our tests on over 100 crystals, our DFT code's and VASP's mean charges of an element differed by 0.01 e in the median, and by about 0.3 e at most, in perchlorates, where our DFT code's match a calculation with all the electrons."}, "notes": ["A Bader charge is not an oxidation state: in a salt it's usually smaller, and in an alloy it also counts how the atoms share the space.", "Our own script averages the atoms' charges, and gives any maximum of the density on a bond between two like atoms of a non-metal or metalloid to those atoms.", "The values leave out spin–orbit coupling.", "The remaining notes are on the crystal's structure and ground state.", "The ground state's moments on neptunium are the spins alone, without the orbital moments that spin–orbit coupling brings. The real moments on neptunium, and their order, may be quite different, or they may vanish.", "With spin–orbit coupling a gap in r²SCAN+U is usually too narrow, so it needn't be nearer the real one than the gap without.", "r²SCAN+U can choose the wrong magnetic order, or give one to a crystal that really has none."], "caution": "The crystal's structure or ground state is in some doubt; see the notes after the results.", "structure": {"cell": {"a": 6.149, "b": 10.621, "c": 6.074, "beta": 109.38}, "sites": [["Na", "4g", 0, 0.1656, 0], ["Sr", "2c", 0, 0, 0.5], ["Sr", "4h", 0, 0.3254, 0.5], ["Np", "2b", 0, 0.5, 0], ["O", "4i", 0.2823, 0, 0.2402], ["O", "8j", 0.2311, 0.3489, 0.2396]], "relaxed_in": "r²SCAN+U (U = 1 eV on Np)", "starting_structure": "a calculated one from the Alexandria database"}, "values": {"mean_charges_e": {"Na": 0.86, "Sr": 1.53, "Np": 2.41, "O": -1.45}, "mean_basin_volumes_Å3": {"Na": 8.7, "Sr": 16.7, "Np": 17.1, "O": 17.1}}, "ground_state": {"method": "r²SCAN+U", "program": "our DFT code", "energy_above_hull_meV_per_atom": 21, "magnetic_order": "ferromagnetic", "kind_of_order_is_decided_in_this_method": false}, "notes_on_the_results": {"notes": ["The remaining notes are on the crystal's structure and ground state.", "The magnetic order is undecided, since the lowest states are too close to rank with confidence.", "The gap depends on the order: in r²SCAN+U and on the same k-points, another state, with opposed spins and no net moment, has a gap that is 0.07 eV wider."]}, "run_times": {"this_property": ["Our DFT code, r²SCAN+U single point with Bader charges (12 atoms, 6×6×6 k-mesh, spin-polarised): 43 s on 16 vCPUs (Intel Xeon)."]}}